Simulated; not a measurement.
{"formula": "PrErS3", "space_group": "P2_1/m", "property": "band gap", "method": {"name": "HSE06, without phonons or spin–orbit coupling", "program": "our DFT code", "known_error": "In our tests on six semiconductors with 4f electrons in the core, HSE06's gap was narrower than the measured one, mostly an edge of absorption, by 0.35 eV on average and by up to 0.6."}, "notes": ["Real 4f levels can lie within the gap, and absorb light below it.", "The remaining notes are on the crystal's structure and ground state.", "Pr and Er are calculated as trivalent, with their 4f electrons held in the core, so those moments and levels are left out. Their PAW files are pslibrary's, regenerated with an added f projector that was set by agreement with VASP."], "values": {"band_gap_eV": 1.4, "gap_type": "direct", "valence_top_at": "Γ", "conduction_bottom_at": "Γ", "least_direct_gap_eV": 1.4}, "structure": {"cell": {"a": 11.05, "b": 3.969, "c": 21.555, "beta": 101.4}, "sites": [["Pr", "2e", 0.0894, 0.25, 0.3636], ["Pr", "2e", 0.2014, 0.25, 0.037], ["Pr", "2e", 0.3075, 0.25, 0.2334], ["Pr", "2e", 0.6958, 0.25, 0.2662], ["Er", "2e", 0.0305, 0.25, 0.8511], ["Er", "2e", 0.1804, 0.25, 0.5458], ["Er", "2e", 0.4466, 0.25, 0.9165], ["Er", "2e", 0.5225, 0.25, 0.5874], ["S", "2e", 0.0362, 0.25, 0.229], ["S", "2e", 0.1262, 0.25, 0.6628], ["S", "2e", 0.2545, 0.25, 0.8237], ["S", "2e", 0.3641, 0.25, 0.4645], ["S", "2e", 0.454, 0.25, 0.1345], ["S", "2e", 0.495, 0.25, 0.7194], ["S", "2e", 0.6431, 0.25, 0.014], ["S", "2e", 0.6576, 0.25, 0.4016], ["S", "2e", 0.7481, 0.25, 0.6729], ["S", "2e", 0.796, 0.25, 0.8649], ["S", "2e", 0.915, 0.25, 0.5365], ["S", "2e", 0.9418, 0.25, 0.0558]], "relaxed_in": "r²SCAN", "starting_structure": "a calculated one from the Materials Project"}, "ground_state": {"method": "r²SCAN", "program": "our DFT code", "energy_above_hull_meV_per_atom": 0, "band_gap_eV": 0.95, "magnetic_order_without_4f_moments": "none"}, "run_times": {"this_property": ["Our DFT code, HSE06 single point with band energies (40 atoms, 6 k-points, bands at 3 k-points): 5.4 min on 32 vCPUs (AMD EPYC)."]}}